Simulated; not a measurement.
{"step": "RuCp2* → Ru(Cp)* + (Cp)*", "covered_by": "H*, 12 in the cell, or 7.5 a nm²", "abbreviations": {"Cp": "cyclopentadienyl, C5H5"}, "face": "Ru(0001)", "about": "Part of a network of reactions for the thermal atomic layer deposition of Ru on itself. The slab was cut from the crystal at rev-vdW-DF2's lattice (a = 2.711, c = 4.276 Å), and is 6.4 Å thick, with its lowest 50% of atoms held. In rev-vdW-DF2's tests of this slab with Cl, CO and an adatom, a finer k-mesh than the energies' moved an energy of adsorption by up to 0.01 eV (0.5%), a wider cell (where the site was the same) by 0.01 eV (0.6%), and more held layers by 0.07 eV (3.3%), where the percentages are of those energies' mean size.", "method": "Plane-wave PAW DFT in our DFT code. rev-vdW-DF2 made the structures and vibrations, from starts that learned potentials proposed, and r²SCAN+rVV10, optB88-vdW and RPBE are single points on those structures. optB88-vdW is close kin to rev-vdW-DF2, so their agreement shows little. RPBE has no dispersion, so it binds large fragments too weakly, to the slab and to each other. A star marks what is adsorbed. Energies are electronic, with no zero-point energy unless they say so. PET-MAD ran with D3 dispersion. The slab is Ru100, with its lowest 50 atoms held, in a cell of 1.59 nm² by 27.5 Å, with a dipole correction. Its k-mesh is 2×2 shifted for structures and 3×3 shifted for energies, which are extrapolated from a Gaussian smearing of 0.2 eV. Each energy had a search for lower electronic states. rev-vdW-DF2's also tested for a magnet, and the other methods have spin only where it found one. In a bond or a structure the slab's atoms are marked (s) and the layer's (l), and z is from the slab's highest atom under the layer alone. Atoms count as bonded within 1.22 times the sum of their covalent radii plus 0.1 Å, and hollows of different stacking aren't told apart. Wavenumbers are with the slab held still, so by the reduced mass the stretch of a bond to one of its atoms is too low, by up to about half where that atom is much the lighter. The layer is held still too, so the stretch of a heavy atom's bond to one of its light atoms can be several times too low. The layer's copies are spectators, and whatever the equation names is added to them. Every structure has that same count, which stay whole on the slab but are arranged anew, and its energy is taken against the layer alone, as its own search arranged it, which needn't be the lowest way. What is added can squeeze the spectators into the rest of a small cell, which can cost more than on a wide face at this coverage. Only a metal atom that is added, bare or in a complex, may bond to spectators, and not if one of its ligands is their like. Any other bond to one counts as another species, and so as another step. Whether such a layer would form, or last at a process's temperature, isn't tested here. Each reactant and product is at its lowest found, in a cell of its own with the whole layer. But RuCp2* was sought by landing the free molecule, so a lower form may lie behind a barrier. A path may pass through such a form, and the values still count from the given one.", "the_layer_alone_in_rev-vdW-DF2": {"copies_by_their_bonds": {"H to 3 Ru": 12}}, "search": "The learned potential PET-MAD began 32 scans, tried tops in 96 further arrangements of the spectators, and refined the lowest. DFT tried 3 of its lowest paths, and a lower one may exist. Moves between sites, of the spectators too, are taken to be faster than the step.", "known_errors": ["Against 15 barriers of small molecules on Ru, Rh, Ir and NiAl, derived from measurements (three are those of functionals that match molecular beams, one of them RPBE), the mean absolute error was 0.41 eV (46% of the mean size) in rev-vdW-DF2, 0.50 (55%) in r²SCAN+rVV10, 0.35 (39%) in optB88-vdW and 0.16 (18%) in RPBE. On average rev-vdW-DF2 put the 7 from the gas 0.56 eV (77%) too low, the 5 splittings on the surface 0.29 eV (31%) too low and the 3 recombinations 0.28 eV (22%) too high. In rev-vdW-DF2, 29 differences between them of over 0.2 eV (0.87 on average) were 58% off, and 86% had the right sign. So rev-vdW-DF2 missed our pass mark (0.2 eV and 25%, with differences under 50% off and 85% right in sign). RPBE met it. Trends between faces are barely tested. No measured case had a halogen, a precursor or a large ligand, or was on Mo or a silicide.", "In all 26 whole reactions that were checked against tabulated enthalpies (of metal halides, carbonyls and RuO₄), all four methods put the way from the gaseous precursor to the film too far uphill, by a mean 1.6 to 1.9 eV a molecule (47% to 57% of the mean size). Their spread doesn't show this error, and how it's shared among the steps is unknown.", "That check is of clean faces. Among spectators only two values were checked, water's binding among O on Ru and CO's barrier to burning among O on Rh (with 0.44 of a layer, against the measured 0.5), and the mean absolute error was 0.18 eV (20% of the mean size) in rev-vdW-DF2, 0.33 (37%) in r²SCAN+rVV10, 0.18 (21%) in optB88-vdW and 0.27 (30%) in RPBE. These are too few for a pass.", "A lower arrangement may exist. A fragment that is no step's reactant has seldom had such a start.", "Of 161 random states and tops on covered faces, a search twice as long from another seed found one lower by over 0.1 eV for 29 (18%), by 1.12 eV at most, and only a higher one for 25. It found one for 1 of the 2 that had none.", "In 14 random cases with no spin in the narrower cells, VASP's r²SCAN+rVV10 gave the saddles' heights over their two ends within 0.008 eV of this program's on average (1.0% of their mean size), and 0.04 eV at worst."], "outcome": "The top is a saddle that was converged on DFT's forces, with a negative curvature along its mode. DFT relaxations from its two sides gave the structures before and after it. Those could stop at 0.05 eV/Å, so either may be a shelf and no true minimum. It's the highest point of a path of several stages, not all of which DFT followed. The reactants are still whole on both sides of this saddle, so it only changes how they're bound. ", "top_above_the_reactants_eV": {"covered": {"rev-vdW-DF2": 1.43, "r²SCAN+rVV10": 1.5, "optB88-vdW": 1.47, "RPBE": 1.67, "range": "0.24 eV, 16% of their mean size (0.07 eV without RPBE)"}, "clean": {"rev-vdW-DF2": 1.19, "r²SCAN+rVV10": 1.26, "optB88-vdW": 1.21, "RPBE": 1.25}}, "top_above_the_free_molecule_eV": {"covered": {"rev-vdW-DF2": 0.41, "r²SCAN+rVV10": 0.16, "optB88-vdW": 0.47, "RPBE": 2.32, "range": "2.16 eV, 257% of their mean size (0.31 eV without RPBE)", "signs": "agree"}, "clean": {"rev-vdW-DF2": 0.08, "r²SCAN+rVV10": -0.18, "optB88-vdW": 0.15, "RPBE": 1.78}}, "rise_of_the_top_from_the_clean_face_eV": {"rev-vdW-DF2": 0.33, "r²SCAN+rVV10": 0.34, "optB88-vdW": 0.33, "RPBE": 0.54, "range": "0.21 eV, 55% of their mean size (0.01 eV without RPBE)", "signs": "agree"}, "rates": {"about": "By transition-state theory, at kT/h over the highest in free energy of the top and the two sides, with no tunnelling, diffusion or count of equivalent paths. Where two fragments meet, a constant is per site, and is to be multiplied by both coverages. The adsorbate's atoms vibrate harmonically on a rigid slab, with imaginary modes and those under 50 cm⁻¹ raised to that, which understates the entropy of what is loosely bound. They leave out the layer's own vibrations and the entropy of its arrangements. The products apart have no energy here, so no rise to them is counted.", "°C": [200, 300, 400], "forward": {"rev-vdW-DF2_zero_point_change_to_the_top_eV": -0.12, "rev-vdW-DF2_prefactor_over_the_top_at_300_°C_per_s": "3.2e+12", "log10_rate_constant_per_s": {"rev-vdW-DF2": [-1.5, 1.0, 2.7], "r²SCAN+rVV10": [-2.2, 0.4, 2.2], "optB88-vdW": [-1.9, 0.7, 2.5], "RPBE": [-4.0, -1.1, 0.9], "range": [2.5, 2.1, 1.8], "range_without_RPBE": [0.7, 0.6, 0.5]}}, "from_the_gas": {"about": "Of an ideal gas that is trapped at every collision, and then either leaves or takes this step, on 15 sites a nm². It assumes a free way to where the path begins, which may be a ready hole in the layer, so the real chance may be orders of magnitude lower.", "collisions_per_site_and_s_at_10_Pa": [5300.0, 4800.0, 4500.0], "log10_chance_per_collision_if_the_way_in_is_free": {"rev-vdW-DF2": [-7.0, -6.3, -5.7], "r²SCAN+rVV10": [-4.3, -4.1, -3.9], "optB88-vdW": [-7.7, -6.9, -6.3], "RPBE": [-27.3, -23.1, -20.1], "range": [23.0, 19.0, 16.2], "range_without_RPBE": [3.4, 2.8, 2.4]}}}, "in_rev-vdW-DF2": {"apart": {"RuCp2*": "C to 1 Ru (×3)"}, "along_the_path": {"before": {"eV_against_the_top_on_the_structures_mesh": -1.31, "parting_Ru1–C2_Å": 2.23, "bonded": "C to 1 Ru (×3)"}, "top": {"eV_against_the_top_on_the_structures_mesh": 0.0, "parting_Ru1–C2_Å": 2.17, "bonded": "C to 2 Ru; C to 1 Ru (×4)"}, "after": {"eV_against_the_top_on_the_structures_mesh": -2.23, "parting_Ru1–C2_Å": 2.45, "bonded": "Ru to 3 Ru; C to 2 Ru; C to 1 Ru (×4)"}}, "at_the_top": {"bonds_to_the_slab_Å": {"C2–Ru(s)": [2.31, 2.51], "C4–Ru(s)": [2.15], "C6–Ru(s)": [2.33], "C8–Ru(s)": [2.33], "C10–Ru(s)": [2.16]}, "own_bonds_Å": {"Ru1–C2": 2.17, "Ru1–H3": 1.89, "C2–H3": 1.19, "Ru1–C4": 2.36, "C2–C4": 1.5, "C4–C6": 1.48, "C6–C8": 1.43, "C2–C10": 1.47, "C8–C10": 1.47, "Ru1–C12": 2.12, "Ru1–C14": 2.13, "C12–C14": 1.45, "Ru1–C16": 2.15, "C14–C16": 1.43, "Ru1–C18": 2.15, "C16–C18": 1.44, "Ru1–C20": 2.15, "C12–C20": 1.44, "C18–C20": 1.43}, "bader_charge_e": -0.09, "bader_charges_e": {"Ru1": 0.56, "C2": -0.33, "C4": -0.27, "C6": -0.1, "C8": -0.1, "C10": -0.13, "C12": -0.09, "C14": -0.07, "C16": -0.09, "C18": -0.09, "C20": -0.09}, "work_function_eV": {"the_layer_alone": 5.31, "with_it": 3.95}, "wavenumbers_cm-1": "75i 26 46 50 67 71 96 107 175 258 305 383 390 407 431 468 544 548 567 615 701 743 749 759 788 795 799 814 815 840 861 867 874 886 944 965 974 988 1027 1036 1037 1060 1091 1170 1210 1237 1251 1296 1331 1337 1343 1381 1395 2100 2931 3089 3103 3110 3116 3122 3130 3145 3151", "to_the_nearest_spectators_Å": ["H15–H(l) 2.57", "H9–H(l) 2.68", "H7–H(l) 2.72"], "structure_Å": "Ru1 0.00 0.00 3.66; C2 -1.18 0.25 1.86; H3 -0.25 0.96 2.05; C4 -1.18 -1.24 2.04; H5 -0.31 -1.85 2.31; C6 -2.59 -1.64 2.23; H7 -2.88 -2.59 2.66; C8 -3.40 -0.46 2.26; H9 -4.39 -0.41 2.72; C10 -2.55 0.73 2.12; H11 -2.77 1.68 2.59; C12 2.02 -0.52 4.03; H13 2.63 -1.08 3.32; C14 1.87 0.91 4.08; H15 2.35 1.62 3.39; C16 0.96 1.24 5.13; H17 0.63 2.24 5.40; C18 0.53 0.00 5.73; H19 -0.19 -0.10 6.54; C20 1.20 -1.08 5.08; H21 1.08 -2.14 5.30; Ru(s) 0.37 0.87 -0.02; Ru(s) -2.35 0.92 -0.02; Ru(s) -0.98 -1.48 -0.09; Ru(s) -3.65 -1.43 0.16; H(l) 3.01 2.47 1.06; H(l) -6.42 0.10 1.06; H(l) -3.72 -4.62 1.05"}}, "notes": ["On the clean face, the saddle's mode hardly changes the reacting Ru–C distance, so it's mainly another motion, such as a turn, a slide or an approach to the slab.", "In RPBE the reactant lies above the free molecule at this structure, so barriers and rates from that state mean little there."], "run_times": ["a search for a fragment's layers with the learned potential PET-MAD (138 atoms): 2,236 s on 16 vCPUs (AMD EPYC).", "anneals by molecular dynamics, and relaxations with a learned potential, and not DFT (112 atoms): 96 s on one shared H100.", "relaxations with a learned potential, and not DFT (112 atoms): 1 s on one shared H100.", "rev-vdW-DF2 relaxation of a slab in our DFT code, 4 runs (112 atoms): 59 to 76 s each on 16 vCPUs (AMD EPYC).", "rev-vdW-DF2 single point on a slab in our DFT code, with a search for lower electronic states, 4 runs (112 to 133 atoms): 43 to 1,292 s each on 16 vCPUs (AMD EPYC).", "a search for a fragment's poses with the learned potential PET-MAD (121 atoms): 428 s on 16 vCPUs (AMD EPYC).", "a search for a step's saddles with the learned potential PET-MAD, 2 runs (121 to 133 atoms): 2,524 to 6,174 s each on 16 vCPUs (AMD EPYC).", "a search for a fragment's poses among spectators with the learned potential PET-MAD (133 atoms): 341 s on 16 vCPUs (AMD EPYC).", "rev-vdW-DF2 search for a saddle and its ends in our DFT code, with the learned potential PET-MAD choosing the steps (133 atoms): 11,526 s on 16 vCPUs (AMD EPYC).", "r²SCAN+rVV10 single point on a slab in our DFT code, with a search for lower electronic states, 2 runs (112 to 133 atoms): 320 to 609 s each on 16 vCPUs (AMD EPYC).", "optB88-vdW single point on a slab in our DFT code, with a search for lower electronic states, 2 runs (112 to 133 atoms): 93 to 183 s each on 16 vCPUs (AMD EPYC).", "RPBE single point on a slab in our DFT code, with a search for lower electronic states, 2 runs (112 to 133 atoms): 63 to 129 s each on 16 vCPUs (AMD EPYC).", "rev-vdW-DF2 force constants of an adsorbate by finite differences in our DFT code, 4 runs (133 atoms): 1,443 to 1,993 s each on 16 vCPUs (AMD EPYC)."]}